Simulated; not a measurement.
{"material": "PbHfO₃/PbZrO₃ on PbHfO₃(001)", "family": "junctions of perovskite oxides", "design": {"substrate": "PbHfO3", "face": "001", "first": "PbHfO3", "second": "PbZrO3"}, "junction": "PbHfO₃/PbZrO₃ on PbHfO₃(001)", "structure": "perovskite", "substrate": "PbHfO₃", "face": "(001)", "method": {"program": "dft", "version": "0.2.0 for most permittivities and relaxations of superlattices", "settings": "PAW at 520 eV. Each layer is relaxed in r²SCAN as a strained bulk crystal. Its band edges are those of a dielectric-dependent hybrid, which is PBE0 with its share of exact exchange set once to the inverse of the layer's electronic permittivity in r²SCAN. r²SCAN adds the shifts from a finer k-mesh and from spin–orbit coupling. The potentials at the atoms of an r²SCAN superlattice line up the two layers, whose middles are held while the interfaces relax, and the barriers are the mean of its two interfaces'."}, "check_against_measurements": {"summary": "The barrier for holes was compared with five measured junctions (Schafranek et al., 2011; Treske et al., 2015; Baniecki et al., 2017; Kim et al., 2019; Hoffmann et al., 2026), which are too few for a verdict. Two of the five are photoemission values that their authors think 0.3 and 0.4 eV too small, and two more junctions were left out since laboratories disagree. Its mean error was 0.58 eV in a value, more than the measured values' mean size of 0.34 eV, and 0.43 eV in a change between two junctions, which beats predicting no change (0.73 eV) only through one of the five. Two barriers calculated as 1.1 eV were measured as 0.16 and 0.30 eV, and one calculated as −0.54 eV as 0.15 eV. HSE06, which hadn't been chosen beforehand, did better on the same five, with 0.37 eV in a value and 0.16 eV in a change. The barrier for electrons did worse than predicting no change, with a mean error of 1.2 eV on six junctions, whose values were derived from valence offsets and gaps, or from tunnelling fits that their authors call underestimates (Kim et al., 2017 and 2019; Cho et al., 2021). Alloys and the gaps are unchecked.", "properties": {"barrier for holes": {"bar": "missed, with too few cases, an error in a change of 0.43 eV, against a bar of 0.35 and 0.73 for predicting no change, and an error in a value of 0.58 eV, against a bar of 0.17", "least_change_taken_as_resolved": "0.75 eV"}}, "failed": {"barrier for electrons": "an error in a change of 0.83 eV, against a bar of 0.13 and 0.27 for predicting no change"}}, "warnings": "An alloy is one small ordered cell, the interfaces are undoped, and the atoms don't vibrate. Whether a layer could be grown, or would relax its strain, separate or take another structure, is untested. Each bulk layer keeps a centre of inversion, so a ferroelectric is calculated unpolarised. The superlattice's free planes can polarise. In five junctions with a titanate, barring their moves in the plane changed the r²SCAN line-up by up to 0.05 eV. Relaxed in the DFT code's r²SCAN, eleven alloys' lattice constants lay from 0.1% below to 0.8% above the interpolated ones, so an alloy's strains can be out by that much. Two B cations in equal amounts are in rock-salt order, whose gap may be far from a random alloy's. The layers share an AO plane at one interface and a BO₂ plane at the other, and the barriers are the mean of the two. Those planes leave no charge even where the cations' valences differ, so any electron gas is left out.", "definitions": "The barrier for electrons is the second layer's conduction edge less the first's, and that for holes is the first's valence edge less the second's. Of the four methods, the last is the result, and the only one that the check against measurements speaks of. The substrate only sets the lattice in the plane. Strain is positive under tension, against a lattice that in an alloy is interpolated linearly between calculated ones.", "barriers_from_the_first_layer_into_the_second_eV": {"r²SCAN": {"electrons": 0.154, "holes": -0.02}, "HSE06": {"electrons": 0.176, "holes": -0.011}, "dielectric-dependent hybrid": {"electrons": 0.161, "holes": -0.02}, "that hybrid with spin–orbit coupling": {"electrons": 0.16, "holes": -0.021}}, "calculated_alignment": "between straddling and staggered, as one barrier is under 0.1 eV", "layers": [{"material": "PbHfO₃", "is_an_ordered_model_of_an_alloy": false, "strains_along_the_cell_vectors_in_the_plane_percent": [0.0, 0.0], "principal_strains_in_the_plane_percent": [0.0, 0.0], "strain_along_the_growth_percent": -0.1, "mean_bonds_A": {"Hf–O": 2.089}, "mean_B_O_B_angles_degrees": {"in the plane": 159.4, "across the plane": 159.1}, "electronic_permittivity_r2scan": 5.77, "share_of_exact_exchange": 0.173, "orbitals_of_the_edges_r2scan": {"valence": {"O 2p": 0.765, "Pb 6s": 0.226}, "conduction": {"O 2s": 0.151, "O 2p": 0.065, "Hf 5s": 0.009, "Hf 6s": 0.007, "Hf 5d": 0.074, "Pb 6p": 0.692}}, "gap_eV": {"r²SCAN": 3.124, "HSE06": 3.696, "dielectric-dependent hybrid": 3.843, "that hybrid with spin–orbit coupling": 3.484}, "structure_before_relaxing_A": {"symbols": ["O", "O", "O", "O", "O", "O", "O", "O", "O", "O", "O", "O", "Hf", "Hf", "Hf", "Hf", "Pb", "Pb", "Pb", "Pb"], "cell": [[5.814, 0.0, 0.0], [0.0, 5.814, 0.0], [0.0, 0.0, 8.222]], "positions": [[1.30815, 1.59885, -0.205556], [4.21515, 1.30815, 0.205556], [1.59885, 4.50585, -0.205556], [4.50585, 4.21515, 0.205556], [0.290692, 0.0, 2.0555], [2.616308, 2.907, 2.0555], [1.30815, 1.59885, 4.316556], [4.21515, 1.30815, 3.905444], [1.59885, 4.50585, 4.316556], [4.50585, 4.21515, 3.905444], [-0.290692, 0.0, 6.1665], [3.197692, 2.907, 6.1665], [0.0, 0.0, 0.0], [2.907, 2.907, 0.0], [0.0, 0.0, 4.111], [2.907, 2.907, 4.111], [2.907, 0.0, 2.0555], [0.0, 2.907, 2.0555], [2.907, 0.0, 6.1665], [0.0, 2.907, 6.1665]]}, "structure_after_relaxing_A": {"symbols": ["O", "O", "O", "O", "O", "O", "O", "O", "O", "O", "O", "O", "Hf", "Hf", "Hf", "Hf", "Pb", "Pb", "Pb", "Pb"], "cell": [[5.814, 0.0, 0.0], [0.0, 5.814, 0.0], [0.0, 0.0, 8.213996]], "positions": [[1.283316, 1.622323, 7.927614], [4.190316, 1.284677, 0.286381], [1.623684, 4.529323, 7.927614], [4.530684, 4.191677, 0.286381], [0.377226, 0.03562, 2.053499], [2.529774, 2.94262, 2.053499], [1.283316, 1.622323, 4.393379], [4.190316, 1.284677, 3.820616], [1.623684, 4.529323, 4.393379], [4.530684, 4.191677, 3.820616], [5.436774, -0.03562, 6.160497], [3.284226, 2.87138, 6.160497], [0.0, -0.0, 0.0], [2.907, 2.907, 0.0], [0.0, -0.0, 4.106998], [2.907, 2.907, 4.106998], [2.946276, -0.061024, 2.053499], [-0.039276, 2.845976, 2.053499], [2.867724, 0.061024, 6.160497], [0.039276, 2.968024, 6.160497]]}}, {"material": "PbZrO₃", "is_an_ordered_model_of_an_alloy": false, "strains_along_the_cell_vectors_in_the_plane_percent": [-0.55, -0.55], "principal_strains_in_the_plane_percent": [-0.55, -0.55], "strain_along_the_growth_percent": 0.47, "mean_bonds_A": {"Zr–O": 2.104}, "mean_B_O_B_angles_degrees": {"in the plane": 156.5, "across the plane": 158.4}, "electronic_permittivity_r2scan": 5.93, "share_of_exact_exchange": 0.169, "orbitals_of_the_edges_r2scan": {"valence": {"O 2p": 0.764, "Pb 6s": 0.228}, "conduction": {"O 2s": 0.107, "O 2p": 0.043, "Zr 4s": 0.008, "Zr 5s": 0.011, "Zr 4d": 0.348, "Pb 6p": 0.482}}, "gap_eV": {"r²SCAN": 3.259, "HSE06": 3.86, "dielectric-dependent hybrid": 3.984, "that hybrid with spin–orbit coupling": 3.623}, "structure_before_relaxing_A": {"symbols": ["O", "O", "O", "O", "O", "O", "O", "O", "O", "O", "O", "O", "Zr", "Zr", "Zr", "Zr", "Pb", "Pb", "Pb", "Pb"], "cell": [[5.814, 0.0, 0.0], [0.0, 5.814, 0.0], [0.0, 0.0, 8.294271]], "positions": [[1.30815, 1.59885, -0.207369], [4.21515, 1.30815, 0.207369], [1.59885, 4.50585, -0.207369], [4.50585, 4.21515, 0.207369], [0.290683, 0.0, 2.073568], [2.616317, 2.907, 2.073568], [1.30815, 1.59885, 4.354504], [4.21515, 1.30815, 3.939766], [1.59885, 4.50585, 4.354504], [4.50585, 4.21515, 3.939766], [-0.290683, 0.0, 6.220703], [3.197683, 2.907, 6.220703], [0.0, 0.0, 0.0], [2.907, 2.907, 0.0], [0.0, 0.0, 4.147135], [2.907, 2.907, 4.147135], [2.907, 0.0, 2.073568], [0.0, 2.907, 2.073568], [2.907, 0.0, 6.220703], [0.0, 2.907, 6.220703]]}, "structure_after_relaxing_A": {"symbols": ["O", "O", "O", "O", "O", "O", "O", "O", "O", "O", "O", "O", "Zr", "Zr", "Zr", "Zr", "Pb", "Pb", "Pb", "Pb"], "cell": [[5.814, 0.0, 0.0], [0.0, 5.814, 0.0], [0.0, 0.0, 8.305876]], "positions": [[1.230243, 1.674925, 8.016606], [4.137243, 1.232075, 0.28927], [1.676757, 4.581925, 8.016606], [4.583757, 4.139075, 0.28927], [0.393145, 0.052367, 2.076469], [2.513855, 2.959367, 2.076469], [1.230243, 1.674925, 4.442208], [4.137243, 1.232075, 3.863668], [1.676757, 4.581925, 4.442208], [4.583757, 4.139075, 3.863668], [5.420855, -0.052367, 6.229407], [3.300145, 2.854633, 6.229407], [0.0, 0.0, 0.0], [2.907, 2.907, 0.0], [0.0, 0.0, 4.152938], [2.907, 2.907, 4.152938], [2.927068, -0.089365, 2.076469], [-0.020068, 2.817635, 2.076469], [2.886932, 0.089365, 6.229407], [0.020068, 2.996365, 6.229407]]}}], "superlattice": {"thicknesses_A": {"PbHfO₃": 22.6, "PbZrO₃": 27.0}, "atoms_held": [1, 3, 6, 8, 11, 14, 17, 20, 23, 26, 29, 31, 34, 36, 39, 42, 45, 48, 51, 53, 56, 59, 63, 66, 70, 73, 76, 79, 82, 85, 89, 92, 95, 98, 102, 105, 108, 111, 115, 118], "structure_before_relaxing_A": {"symbols": ["O", "O", "O", "O", "O", "O", "O", "O", "O", "O", "O", "O", "O", "O", "O", "O", "O", "O", "O", "O", "O", "O", "O", "O", "O", "O", "O", "O", "O", "O", "O", "O", "O", "Hf", "Hf", "Hf", "Hf", "Hf", "Hf", "Hf", "Hf", "Hf", "Hf", "Hf", "Pb", "Pb", "Pb", "Pb", "Pb", "Pb", "Pb", "Pb", "Pb", "Pb", "Pb", "O", "O", "O", "O", "O", "O", "O", "O", "O", "O", "O", "O", "O", "O", "O", "O", "O", "O", "O", "O", "O", "O", "O", "O", "O", "O", "O", "O", "O", "O", "O", "O", "O", "O", "O", "O", "O", "O", "O", "Zr", "Zr", "Zr", "Zr", "Zr", "Zr", "Zr", "Zr", "Zr", "Zr", "Zr", "Zr", "Zr", "Pb", "Pb", "Pb", "Pb", "Pb", "Pb", "Pb", "Pb", "Pb", "Pb", "Pb", "Pb", "Pb"], "cell": [[5.814, 0.0, 0.0], [0.0, 5.814, 0.0], [0.0, 0.0, 49.582586]], "positions": [[1.283316, 1.622323, 49.296204], [1.283316, 1.622323, 7.927614], [1.283316, 1.622323, 16.14161], [4.190316, 1.284677, 8.500377], [4.190316, 1.284677, 16.714373], [1.623684, 4.529323, 49.296204], [1.623684, 4.529323, 7.927614], [1.623684, 4.529323, 16.14161], [4.530684, 4.191677, 8.500377], [4.530684, 4.191677, 16.714373], [0.377226, 0.03562, 2.053499], [0.377226, 0.03562, 10.267495], [0.377226, 0.03562, 18.481491], [2.529774, 2.94262, 2.053499], [2.529774, 2.94262, 10.267495], [2.529774, 2.94262, 18.481491], [1.283316, 1.622323, 4.393379], [1.283316, 1.622323, 12.607375], [1.283316, 1.622323, 20.821371], [4.190316, 1.284677, 3.820616], [4.190316, 1.284677, 12.034612], [4.190316, 1.284677, 20.248608], [1.623684, 4.529323, 4.393379], [1.623684, 4.529323, 12.607375], [1.623684, 4.529323, 20.821371], [4.530684, 4.191677, 3.820616], [4.530684, 4.191677, 12.034612], [4.530684, 4.191677, 20.248608], [5.436774, 5.77838, 6.160497], [5.436774, 5.77838, 14.374493], [3.284226, 2.87138, 6.160497], [3.284226, 2.87138, 14.374493], [3.284226, 2.87138, 22.588489], [0.0, 0.0, 0.0], [0.0, 0.0, 8.213996], [0.0, 0.0, 16.427992], [2.907, 2.907, 8.213996], [2.907, 2.907, 16.427992], [0.0, 0.0, 4.106998], [0.0, 0.0, 12.320994], [0.0, 0.0, 20.53499], [2.907, 2.907, 4.106998], [2.907, 2.907, 12.320994], [2.907, 2.907, 20.53499], [2.946276, 5.752976, 2.053499], [2.946276, 5.752976, 10.267495], [2.946276, 5.752976, 18.481491], [5.774724, 2.845976, 2.053499], [5.774724, 2.845976, 10.267495], [5.774724, 2.845976, 18.481491], [2.867724, 0.061024, 6.160497], [2.867724, 0.061024, 14.374493], [0.039276, 2.968024, 6.160497], [0.039276, 2.968024, 14.374493], [0.039276, 2.968024, 22.588489], [1.230243, 1.674925, 24.375688], [1.230243, 1.674925, 32.681564], [1.230243, 1.674925, 40.98744], [4.137243, 1.232075, 24.954228], [4.137243, 1.232075, 33.260104], [4.137243, 1.232075, 41.56598], [4.137243, 1.232075, 0.28927], [1.676757, 4.581925, 24.375688], [1.676757, 4.581925, 32.681564], [1.676757, 4.581925, 40.98744], [4.583757, 4.139075, 24.954228], [4.583757, 4.139075, 33.260104], [4.583757, 4.139075, 41.56598], [4.583757, 4.139075, 0.28927], [0.393145, 0.052367, 26.741427], [0.393145, 0.052367, 35.047303], [0.393145, 0.052367, 43.353179], [2.513855, 2.959367, 26.741427], [2.513855, 2.959367, 35.047303], [2.513855, 2.959367, 43.353179], [1.230243, 1.674925, 29.107166], [1.230243, 1.674925, 37.413042], [1.230243, 1.674925, 45.718918], [4.137243, 1.232075, 28.528626], [4.137243, 1.232075, 36.834502], [4.137243, 1.232075, 45.140378], [1.676757, 4.581925, 29.107166], [1.676757, 4.581925, 37.413042], [1.676757, 4.581925, 45.718918], [4.583757, 4.139075, 28.528626], [4.583757, 4.139075, 36.834502], [4.583757, 4.139075, 45.140378], [5.420855, 5.761633, 22.588489], [5.420855, 5.761633, 30.894365], [5.420855, 5.761633, 39.200241], [5.420855, 5.761633, 47.506117], [3.300145, 2.854633, 30.894365], [3.300145, 2.854633, 39.200241], [3.300145, 2.854633, 47.506117], [0.0, -0.0, 24.664958], [0.0, -0.0, 32.970834], [0.0, -0.0, 41.27671], [2.907, 2.907, 24.664958], [2.907, 2.907, 32.970834], [2.907, 2.907, 41.27671], [2.907, 2.907, 0.0], [0.0, -0.0, 28.817896], [0.0, -0.0, 37.123772], [0.0, -0.0, 45.429648], [2.907, 2.907, 28.817896], [2.907, 2.907, 37.123772], [2.907, 2.907, 45.429648], [2.927068, 5.724635, 26.741427], [2.927068, 5.724635, 35.047303], [2.927068, 5.724635, 43.353179], [5.793932, 2.817635, 26.741427], [5.793932, 2.817635, 35.047303], [5.793932, 2.817635, 43.353179], [2.886932, 0.089365, 22.588489], [2.886932, 0.089365, 30.894365], [2.886932, 0.089365, 39.200241], [2.886932, 0.089365, 47.506117], [0.020068, 2.996365, 30.894365], [0.020068, 2.996365, 39.200241], [0.020068, 2.996365, 47.506117]]}, "structure_after_relaxing_A": {"symbols": ["O", "O", "O", "O", "O", "O", "O", "O", "O", "O", "O", "O", "O", "O", "O", "O", "O", "O", "O", "O", "O", "O", "O", "O", "O", "O", "O", "O", "O", "O", "O", "O", "O", "Hf", "Hf", "Hf", "Hf", "Hf", "Hf", "Hf", "Hf", "Hf", "Hf", "Hf", "Pb", "Pb", "Pb", "Pb", "Pb", "Pb", "Pb", "Pb", "Pb", "Pb", "Pb", "O", "O", "O", "O", "O", "O", "O", "O", "O", "O", "O", "O", "O", "O", "O", "O", "O", "O", "O", "O", "O", "O", "O", "O", "O", "O", "O", "O", "O", "O", "O", "O", "O", "O", "O", "O", "O", "O", "O", "Zr", "Zr", "Zr", "Zr", "Zr", "Zr", "Zr", "Zr", "Zr", "Zr", "Zr", "Zr", "Zr", "Pb", "Pb", "Pb", "Pb", "Pb", "Pb", "Pb", "Pb", "Pb", "Pb", "Pb", "Pb", "Pb"], "cell": [[5.814, 0.0, 0.0], [0.0, 5.814, 0.0], [0.0, 0.0, 49.582586]], "positions": [[1.245801, 1.654861, 49.282519], [1.283316, 1.622323, 7.927614], [1.283854, 1.622714, 16.141511], [4.190316, 1.284677, 8.500377], [4.1914, 1.286858, 16.715415], [1.643066, 4.572056, 49.280932], [1.623684, 4.529323, 7.927614], [1.622589, 4.529299, 16.140151], [4.530684, 4.191677, 8.500377], [4.529027, 4.194294, 16.71571], [0.371175, 0.03862, 2.04558], [0.377226, 0.03562, 10.267495], [0.373927, 0.029793, 18.481943], [2.527307, 2.937273, 2.05573], [2.529774, 2.94262, 10.267495], [2.532268, 2.944957, 18.481565], [1.290131, 1.61827, 4.396532], [1.283316, 1.622323, 12.607375], [1.280557, 1.626634, 20.819944], [4.192524, 1.292102, 3.819182], [4.190316, 1.284677, 12.034612], [4.19256, 1.290445, 20.249939], [1.615979, 4.52665, 4.39525], [1.623684, 4.529323, 12.607375], [1.622247, 4.531098, 20.822807], [4.526441, 4.19919, 3.818323], [4.530684, 4.191677, 12.034612], [4.524285, 4.20011, 20.245064], [5.437378, 5.782109, 6.159399], [5.436774, 5.77838, 14.374493], [3.284128, 2.874889, 6.16154], [3.284226, 2.87138, 14.374493], [3.28791, 2.870148, 22.592189], [0.001949, 0.015047, -0.010189], [0.0, 0.0, 8.213996], [0.001184, 0.002056, 16.428391], [2.907, 2.907, 8.213996], [2.905955, 2.907712, 16.428316], [-0.000572, 0.004059, 4.105117], [0.0, 0.0, 12.320994], [0.004991, 0.005844, 20.532795], [2.906716, 2.913023, 4.110239], [2.907, 2.907, 12.320994], [2.903397, 2.909272, 20.533147], [2.947546, 5.781663, 2.051838], [2.946276, 5.752976, 10.267495], [2.953866, 5.754555, 18.483632], [5.771785, 2.863135, 2.048866], [5.774724, 2.845976, 10.267495], [5.769602, 2.857069, 18.484332], [2.865131, 0.060431, 6.159612], [2.867724, 0.061024, 14.374493], [0.040965, 2.965641, 6.160178], [0.039276, 2.968024, 14.374493], [0.03148, 2.986475, 22.591969], [1.223033, 1.680166, 24.381568], [1.230243, 1.674925, 32.681564], [1.231413, 1.675232, 40.986704], [4.126848, 1.220681, 24.945803], [4.137243, 1.232075, 33.260104], [4.137783, 1.235917, 41.566326], [4.166921, 1.26145, 0.275701], [1.679959, 4.584424, 24.378031], [1.676757, 4.581925, 32.681564], [1.674242, 4.582601, 40.986602], [4.590551, 4.130371, 24.951692], [4.583757, 4.139075, 33.260104], [4.582098, 4.142554, 41.566136], [4.563091, 4.178046, 0.272618], [0.391516, 0.047217, 26.741565], [0.393145, 0.052367, 35.047303], [0.389555, 0.057958, 43.354894], [2.515127, 2.963546, 26.741884], [2.513855, 2.959367, 35.047303], [2.513337, 2.962541, 43.35158], [1.231269, 1.673014, 29.106207], [1.230243, 1.674925, 37.413042], [1.225917, 1.683816, 45.716973], [4.136725, 1.230663, 28.530189], [4.137243, 1.232075, 36.834502], [4.128465, 1.231852, 45.143916], [1.67557, 4.579638, 29.107704], [1.676757, 4.581925, 37.413042], [1.677391, 4.591453, 45.717347], [4.583878, 4.1383, 28.528466], [4.583757, 4.139075, 36.834502], [4.587864, 4.140102, 45.144105], [5.429247, 5.765424, 22.592101], [5.421298, 5.760155, 30.894797], [5.420855, 5.761633, 39.200241], [5.421776, 5.767098, 47.509421], [3.300106, 2.857048, 30.894912], [3.300145, 2.854633, 39.200241], [3.299308, 2.855705, 47.498177], [-0.001013, -0.001142, 24.6638], [0.0, 0.0, 32.970834], [-0.000754, 0.002457, 41.277698], [2.910629, 2.902169, 24.663019], [2.907, 2.907, 32.970834], [2.906573, 2.910004, 41.275933], [2.898793, 2.924667, -0.010225], [-0.000802, -0.000108, 28.818358], [0.0, 0.0, 37.123772], [-0.002757, 0.006938, 45.433815], [2.908673, 2.905239, 28.818608], [2.907, 2.907, 37.123772], [2.904203, 2.915119, 45.427517], [2.923643, 5.718856, 26.743739], [2.927068, 5.724635, 35.047303], [2.924017, 5.733086, 43.352775], [5.800245, 2.822004, 26.743071], [5.793932, 2.817635, 35.047303], [5.793277, 2.822507, 43.352529], [2.885902, 0.06682, 22.591022], [2.886158, 0.085727, 30.894789], [2.886932, 0.089365, 39.200241], [2.884941, 0.108578, 47.502169], [0.021365, 2.995623, 30.894661], [0.020068, 2.996365, 39.200241], [0.014731, 3.011638, 47.504501]]}}, "run_times": ["r²SCAN relaxation of a strained layer in the DFT code, 4 runs (20 atoms): 30 to 100 s each on 16 vCPUs (AMD EPYC).", "r²SCAN bands and permittivity of a strained layer in the DFT code, 2 runs (20 atoms): 52 to 128 s each on 16 vCPUs (AMD EPYC, Intel Xeon).", "r²SCAN, HSE06, dielectric-dependent hybrid and spin–orbit levels of a strained layer in the DFT code, 2 runs (20 atoms): 195 to 235 s each on 16 vCPUs (AMD EPYC, Intel Xeon).", "r²SCAN relaxation of the superlattice (120 atoms): 348 s on 16 vCPUs (Intel Xeon)."]}